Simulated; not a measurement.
{"film": "amorphous In–Ga–Zn oxide (In:Ga:Zn = 3:1:1)", "defect": "one H in an oxygen vacancy", "method": "Plane-wave PAW DFT in VASP 6.6.1, with the potentials In_d, Ga_d_GW, Zn, O and H, at 450 eV, in a periodic amorphous cell of about 72 metal atoms, made self-consistent at the one k-point (¼, ¼, ¼). Each run begins with a rough one in PBEsol, which in a charged cell gives a BRMIX warning, as it starts from neutral atoms. Every run is a single point at a structure that r²SCAN relaxed in our DFT code, in a cell that a learned potential had quenched. A defect's structure is a minimum from a search about one site. It needn't be the lowest there, nor its charge the stable one. The cell has one defect for about 100 O, and a uniform background cancels any charge. Its O are matched to the perfect film's by the least movement, which also names any vacant site, and a distance from the defect is from the nearest of that site and its H. r²SCAN and LAK are meta-GGAs, and HSE06 is a screened hybrid. A shift is a core electron's binding energy, as XPS sees it, less its element's mean in the perfect cell. An initial-state shift has no hole, and is that of the depth of r²SCAN's 1s level, for the metals too. A shift with the hole comes from the cost in total energy of taking an electron from one atom's O 1s, In 3d, Ga 2p or Zn 2p shell and out of the cell, while the valence electrons relax, without spin, and the atoms and the other core electrons are held. That cost less the 1s level's depth is set against its mean over eight O, or two atoms of that metal, drawn at random from the perfect cell, and the difference is added to the initial-state shift. A defect's cell is aligned with the perfect one on the levels of the half of the atoms that lie furthest from the defect. The atoms described are any hydroxyl's O, the nearest metal to any H on metal and, where electrons are trapped, the nearby metal or pair of metals whose spheres gain most s electrons in r²SCAN. Beside an H, those must also match the metals that hold the electrons in our DFT code. If that leaves no O or no metal, the most changed one is added, which is that within 4 Å whose 1s level the defect moves most, up or down. In, Ga and Zn count as bonded to O within 2.65, 2.35 and 2.5 Å, and to H within 2.45, 2.2 and 2.25, and H to O within 1.3.", "film's_making": "The film is modelled by 8 cubic, periodic and stoichiometric cells of 168 atoms, with no surface and no hydrogen of their own. A learned potential cooled each from a melt, at 10 K/ps from 1,900 to 700 K, at no pressure. r²SCAN relaxed the cells to zero pressure, though a cube keeps a shear stress of about 1 GPa, and aged them: it put a vacancy (neutral, and +2) or a proton at each O, or a hydride beside each metal atom, relaxed, undid that and relaxed again, and kept any form that was over 0.04 eV lower with no O–O or metal–metal bond. A wider search can still find lower ones. A sputtered or ALD film isn't made so, and its structure may differ.", "known_errors": "An initial-state shift can have the wrong sign beside a defect: in our first 450 or so defects, r²SCAN's hole added 0.4 to 1.0 eV at a hydroxyl, and took 0.3 to 1.0 eV from a metal with trapped electrons, 0.2 ± 0.1 from a hydride's metal and 0.1 ± 0.2 from an O beside a vacancy. Beside a charged defect that was alone, with no free carriers, the shifts would be roughly 0.2 eV higher for each positive charge and lower for each negative one, which can be 100% of them, and that isn't added. The few drawn atoms leave the zero of the shifts with a hole unsure by about 0.04 eV, or 8% of a shift of 0.5 eV. In five defects' cells, a cutoff of 600 eV or four k-points moved r²SCAN's shifts by at most 0.01 eV, or 2% of their mean size. Between gases, such shifts were within about 5% of those of PySCF with all electrons, though each metal had only two or three gases. No larger cell was tried, and no second code has repeated a film.", "lab_check": "Against hydroxyls' measured O 1s shifts in eight crystalline hydroxides and oxyhydroxides, r²SCAN's were 14% (0.16 eV) off on average, mostly too small, which passes our bar of 25%. LAK's and HSE06's were 12% off. In amorphous InGaZnO₄, ZnGa₂O₄ and ZnAl₂O₄, seven separations of O 1s from a metal's line, less the same in that metal's own oxide, were 92% (0.23 eV) off in r²SCAN, which misses that bar, though the sources themselves scatter by 0.1 to 0.3 eV. The shifts of metal–metal bonds in GaSe and InSe had the right sign and were 33% too small, but are too few for a test. No shift at a vacancy or a hydride was checked.", "series": "XPS shifts: single H atoms in oxygen vacancies in amorphous In–Ga–Zn oxide (In:Ga:Zn = 3:1:1)", "cell": {"name": "cell 4, site 160", "atoms_with_no_defect": "In42 Ga14 Zn14 O98", "side_Å": 13.01, "film's_density_g/cm³": 6.27}, "charge": "−1", "hydrogen_is": "H on metal", "metals_about_the_vacant_site_in_the_perfect_film": "In3Ga", "atoms_within_4_Å_of_the_defect_or_described_below,_by_their_numbers_in_this_cell,_xyz_in_Å": "the vacant site: -2.04 0.73 -1.77; H 167: 0.00 0.00 0.00; Ga 44: -2.42 1.66 -0.75; Ga 51: -0.18 -0.20 1.64; In 7: -1.57 -0.96 -0.85; O 166: 1.69 0.95 -0.99; In 24: 2.05 -1.16 -0.28; O 106: -0.37 -2.36 0.50; O 105: -2.08 -0.52 1.28; In 34: 0.18 1.65 -2.45; O 82: -0.34 -0.06 -3.46; O 158: -0.68 2.72 -0.83; O 113: 1.77 -0.70 1.77; O 154: -4.15 2.21 -1.42; O 123: 0.32 1.52 2.23; In 31: 1.20 2.47 0.50; O 83: -3.41 -1.97 -1.15; O 98: -2.77 2.20 1.06; O 165: -1.00 2.81 -4.19; O 160: -0.60 -1.40 3.13; O 133: 1.80 -2.14 -2.08; O 137: -0.97 -2.81 -1.99; In 26: -1.09 0.90 -5.25; O 104: -3.06 0.15 -5.31; Ga 54: -3.36 0.65 1.86; In 18: -2.84 -2.89 -2.89; In 33: -1.88 -2.74 2.01; In 39: -5.98 1.24 -1.60; O 88: -2.85 4.62 -1.74", "about_this_form": ["A wider search in r²SCAN has since found a lower form at this site and charge.", "Its H is bonded as at charge +1, and metals nearby trap the two further electrons. Except in Ga-rich films with no In, such forms nearly always lie over their site's form at +1 in HSE06, even with the Fermi level at the conduction edge."], "atoms": [{"line": "O 1s of atom 165", "is": "the most changed O within 4 Å", "neighbours_(and_how_many_O_each_metal_has)": "Zn at 2.18 Å (5 O), In at 2.18 Å (5 O), In at 2.19 Å (6 O), In at 2.41 Å (5 O)", "from_the_defect_Å": 3.36, "in_the_perfect_film": "In at 2.12 Å (5 O), In at 2.14 Å (6 O), In at 2.14 Å (5 O)", "moved_from_there_Å": 0.39, "initial-state_shift_in_r²SCAN_eV": 0.07, "of_which_the_change_from_the_perfect_film_eV": 0.46, "shift_with_the_hole_eV": {"r²SCAN": -0.34, "LAK": -0.33, "HSE06": -0.35}}, {"line": "Ga 2p of atom 51", "is": "the nearest metal to an H on metal", "neighbours": "O at 1.88, 1.96, 1.96 and 2.01 Å; H at 1.66 Å; nearest metal In at 2.95 Å", "from_the_defect_Å": 1.66, "in_the_perfect_film": "O at 1.88, 1.93, 1.98, 1.99 and 2.00 Å; nearest metal In at 2.94 Å", "moved_from_there_Å": 0.13, "initial-state_shift_in_r²SCAN_eV": 0.07, "of_which_the_change_from_the_perfect_film_eV": -0.02, "shift_with_the_hole_eV": {"r²SCAN": -0.23, "LAK": -0.19, "HSE06": -0.28}}, {"line": "Ga 2p of atom 44", "is": "a metal with a share of the trapped electrons", "neighbours": "O at 1.92, 1.94 and 2.04 Å; nearest metal In at 2.76 Å", "from_the_defect_Å": 1.43, "in_the_perfect_film": "O at 1.81, 1.85, 1.87 and 1.95 Å; nearest metal In at 2.96 Å", "moved_from_there_Å": 0.46, "s_electrons_gained_in_r²SCAN": 0.14, "initial-state_shift_in_r²SCAN_eV": 0.54, "of_which_the_change_from_the_perfect_film_eV": 0.03, "shift_with_the_hole_eV": {"r²SCAN": -0.05, "LAK": -0.02, "HSE06": -0.06}}, {"line": "In 3d of atom 7", "is": "a metal with a share of the trapped electrons", "neighbours": "O at 2.12, 2.23, 2.25 and 2.28 Å; H at 2.03 Å; nearest metal Ga at 2.76 Å", "from_the_defect_Å": 1.98, "in_the_perfect_film": "O at 2.08, 2.15, 2.15, 2.18, 2.22 and 2.32 Å; nearest metal Ga at 2.94 Å", "moved_from_there_Å": 0.2, "s_electrons_gained_in_r²SCAN": 0.08, "initial-state_shift_in_r²SCAN_eV": 0.35, "of_which_the_change_from_the_perfect_film_eV": 0.51, "shift_with_the_hole_eV": {"r²SCAN": -0.2, "LAK": -0.22, "HSE06": -0.24}}], "other_atoms_within_4_Å": {"columns": "the atom (and its neighbours), its distance from the defect in Å, its initial-state shift in r²SCAN, and the change in that from the perfect film, in eV", "rows": ["O 166 (In4, was In3Ga) 2.18 -0.25 -0.24", "In 24 (5 O and 1 H, was 6 O) 2.37 0.07 0.23", "O 106 (In3, was In4) 2.44 -0.67 -0.37", "O 105 (In2Ga2) 2.50 -0.13 -0.24", "In 34 (5 O) 2.50 0.61 0.25", "O 82 (In3) 2.52 -0.12 0.36", "O 158 (In3Ga) 2.59 0.78 -0.01", "O 113 (In3Ga) 2.60 0.16 0.13", "O 154 (InGa2) 2.60 0.48 -0.04", "O 123 (In2Ga) 2.72 -0.15 -0.10", "In 31 (6 O) 2.80 0.02 -0.17", "O 83 (In2Zn) 3.08 -0.24 0.13", "O 98 (InGa2) 3.27 0.27 -0.32", "O 160 (In3Ga) 3.48 0.35 -0.07", "O 133 (In4) 3.49 -0.46 0.03", "O 137 (In4) 3.57 -0.07 -0.09", "In 26 (6 O) 3.62 -0.02 0.24", "O 104 (In2Ga) 3.73 0.02 0.06", "Ga 54 (4 O) 3.86 -0.28 -0.13", "In 18 (5 O) 3.87 -0.12 0.00", "In 33 (6 O) 3.89 -0.04 -0.29", "In 39 (5 O) 3.97 0.10 -0.04", "O 88 (In2Ga) 3.98 0.43 0.15"]}, "initial-state_shifts_in_r²SCAN_of_the_cell's_97_O": {"mean_change_from_the_perfect_film_of_the_16_within_4_Å_eV": -0.01, "greatest_eV": {"here": 0.81, "at_the_same_sites_in_the_perfect_film": 0.81}, "number_over_+0.8_eV": {"here": 1, "at_the_same_sites_in_the_perfect_film": 1}}, "rough_addition_to_the_shifts_beside_the_defect_if_it_were_alone,_with_no_background_or_free_carriers,_as_a_point_charge_in_the_film's_calculated_static_permittivity_eV": -0.19, "mean_seconds_for_one_hole_on_16_vCPUs,_with_the_last_two_starting_from_r²SCAN's_orbitals": {"the start in PBEsol": 228, "r²SCAN": 377, "LAK": 512, "HSE06": 2316}, "run_times": ["r²SCAN ground state, with core levels and field gradients, in VASP, 2 runs (168 atoms): 799 to 842 s each on 16 vCPUs (AMD EPYC).", "single points with a core hole in r²SCAN, then LAK, then HSE06, in VASP, 4 runs (168 atoms): 3,234 to 3,573 s each on 16 vCPUs (AMD EPYC).", "LAK ground state, with core levels and field gradients, in VASP (168 atoms): 742 s on 16 vCPUs (AMD EPYC).", "HSE06 ground state, with core levels and field gradients, in VASP (168 atoms): 2,493 s on 16 vCPUs (AMD EPYC)."]}